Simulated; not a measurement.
{"formula": "Ca3Ag3In8", "space_group": "Immm", "property": "plasma frequency and Fermi velocity", "method": {"name": "r²SCAN", "program": "The DFT code and BoltzTraP2 26.3.1", "known_error": "In our tests on 28 metals, its plasma frequencies missed the measured ones by 13% in the median and were mostly too high, most of all in the magnets Fe and FeSn, at 1.7 and 2.6 times the measured."}, "notes": ["BoltzTraP2 interpolated the bands from 282 irreducible k-points. The sums over the Fermi surface are at 300 K, without spin–orbit coupling. The plasma frequency is Drude's, unscreened. All electrons are taken to have one mean free path λ, which isn't calculated. Correlations that make electrons heavier are left out."], "values": {"plasma_frequency_eV": 4.03, "rms_fermi_velocity_1e5_m_per_s": 7.97, "resistivity_times_mean_free_path_1e-16_ohm_m2": 25.1, "lowest_plasma_frequency_eV": 3.48, "highest_plasma_frequency_eV": 4.29, "resistivity_times_mean_free_path_along_best_axis_1e-16_ohm_m2": 21.5, "resistivity_times_mean_free_path_along_worst_axis_1e-16_ohm_m2": 32.3}, "structure": {"cell": {"a": 4.698, "b": 10.774, "c": 13.452}, "sites": [["Ca", "2a", 0, 0, 0], ["Ca", "4i", 0, 0, 0.2988], ["Ag", "2d", 0.5, 0, 0.5], ["Ag", "4h", 0, 0.1669, 0.5], ["In", "8l", 0, 0.2914, 0.1327], ["In", "8l", 0, 0.3662, 0.3493]], "relaxed_in": "r²SCAN", "starting_structure": "a calculated one from the Alexandria database"}, "ground_state": {"method": "r²SCAN", "program": "dft", "energy_above_hull_meV_per_atom": 18, "magnetic_order": "none"}, "notes_on_the_results": {"notes": ["The plasma frequency is 4.29 eV along c, 4.28 along a and 3.48 along b, with a root mean square of 4.03. On their own k-mesh, these sums have 0.24 states per eV and atom at the Fermi level.", "The resistivity times λ is 21.5 × 10⁻¹⁶ Ω m² along a, 23.9 along c and 32.3 along b, with a harmonic mean of 25.1."]}, "run_times": {"this_property": ["r²SCAN single point with band energies, 5 runs (14 atoms, 135 k-points): from 14 s (bands at 54 k-points) to 53 s (bands at 320 k-points) on 16 vCPUs (AMD EPYC), summing to 3.2 min.", "BoltzTraP2, band interpolation and Boltzmann transport, 3 runs (14 atoms, 7 bands): from 5 s (54 irreducible k-points) to 6 s (282 irreducible k-points) on 4 vCPUs (AMD EPYC), summing to 17 s.", "Together these used 53 vCPU-minutes."]}}